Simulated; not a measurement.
{"material": "Sm on CdSe(10-10)", "family": "semiconductors under one contact", "design": {"semiconductor": "CdSe", "face": "(10-10)", "contact": "Sm"}, "name": "Sm on CdSe(10-10)", "semiconductor": "CdSe", "semiconductor_face": "(10-10)", "contact": "Sm", "contact_structure": "double hcp", "contact_space_group": "P6_3/mmc", "spin": "none, so any magnetic order is left out", "terminating_element": null, "segregated_element": null, "method": "Periodic cells of alternating semiconductor and contact, each with two interfaces and its own orientation of the contact, which takes the strain. The learned potential PET-MAD chose each cell's endings and arrangement. Our DFT code then relaxed all but the semiconductor's middle in r²SCAN (PAW, 480 eV). A barrier joins r²SCAN's Fermi level to the bulk's HSE06 band edges through the electrostatic potential in that middle, with spin–orbit coupling in the valence edge. It and the interface energy are means of the cell's two interfaces. The interface energy is against the bulk semiconductor and the strained contact, whose strain energy is the learned potential's, at the chemical potentials given, which are in the middle of any range that is left free, and against the pure element for any added atoms. That with no reservoir has each cell at the potentials that favour it least, of those that the two crystals allow. A relaxation has settled once its forces are under 0.12 eV/Å and the next step promises under 0.03 eV, or once they are under 0.35 eV/Å and two steps have gained under 0.03 eV.", "check_against_measurements": {"summary": "The calculated electron barriers were compared with 84 published values, for cleanly laid metals and a few silicides on 16 semiconductors, and their difference between two semiconductors under one contact was 0.42 eV off (root mean square), or 0.38 eV without two partly finished cases. Diamond, SiC, GaN and ZnO were then set aside, as their barriers had been 0.6 to 1.2 eV off in separate checks of changing the contact, and on the other eleven it was 0.30 eV off, against 0.58 eV for predicting none, with barriers that were 0.16 eV too low on average, and nearly 0.4 eV on ZnS, ZnTe and CdTe. The difference between two contacts on one III–V crystal was worse than predicting none, and so was that between two nitrides or other such compounds on Si or Ge. On Ge, counting a later comparison, six of the seven contacts that were calculated under 0.35 eV measure 0.49 to 0.60. The ordered alloys, InAs, GaSb, AlSb, AlP, BP, BAs, BeTe, CdSe, the polar faces of CdS, compound contacts on any of these but Si and Ge, hole barriers, interface energies and the effect of changing the face are unchecked.", "properties": {"electron barrier": {"bar": "missed, with an error in a change of 0.42 eV, against a bar of 0.40 and 1.50 for predicting no change, once two partly finished cases are counted", "least_change_taken_as_resolved": "0.45 eV"}}, "failed": {"a barrier's change between two contacts on one III–V crystal": "an error in a change of 0.22 eV, against a bar of 0.40 and 0.17 for predicting no change", "a barrier's change between two nitrides or other such compounds on Si or Ge": "an error in a change of 0.36 eV, against a bar of 0.40 and 0.26 for predicting no change"}}, "known_limit": "Where our DFT code holds a lanthanide's 4f shell in the core, it uses pslibrary's PAW files with an added f projector. That projector was set by agreement with VASP, so a repeat in VASP isn't wholly independent.", "notes": ["the 4f electrons of Sm are held in the core, as for a trivalent atom", "every interface is clean and at 0 K; the search lets the outer 3 to 4 Å of each crystal mix, which for a reactive metal can take up most or all of the contact, as that may be only 11 Å thick", "the search is short and can miss the lowest arrangement, and the barriers have no image lowering or band bending", "the k-mesh is shifted to leave out the zone's centre, so states at a band's very edge aren't sampled; a negative barrier means that the Fermi level lies in the band, and its size is rough", "VASP supplied the band edges' small steps from the k-mesh to the true extrema, and the spin–orbit shift", "the learned potential was given Y in place of Sm"], "caution": "Some of these results are doubtful; see the notes after them.", "electron_barrier_eV": -0.54, "hole_barrier_eV": 1.96, "hse06_band_gap_eV": 1.41, "interface_energy_J_per_m2": -3.11, "interface_energy_with_no_reservoir_J_per_m2": -2.65, "values_are": "means over the cells", "cells_without_a_result": 0, "barrier_standard_error_eV": 0.34, "barrier_standard_error_is": "from the difference between a cell's two interfaces", "chemical_potentials_against_the_elements_eV": {"Cd": -0.76, "Se": -0.76, "Sm": 0.0}, "cells": [{"contact_face": "(0001)", "contact_strains_percent": [3.1, -2.9], "area_angstrom2": 92.4, "formula": "Cd39Se46Sm63", "electron_barrier_eV": -0.54, "hole_barrier_eV": 1.96, "interface_energy_J_per_m2": -3.11, "rough_electron_barriers_at_the_semiconductors_upper_and_lower_faces_from_the_field_in_its_middle_eV": [-0.88, -0.2], "depth_of_the_deepest_atom_whose_bonding_differs_from_the_bulks_angstrom": 5.1, "k_mesh": [4, 2, 1], "largest_force_eV_per_angstrom": 0.067, "relaxation_settled": true, "thickest_mixed_layer_angstrom": 5.8, "contact_atoms": 63, "contact_atoms_over_3.6_angstrom_from_the_semiconductors": 32, "structure_from_the_learned_potential": {"lattice_angstrom": [[0.0, 7.089, 0.0], [-13.038, 0.0, 0.0], [-3.072, -2.268, 46.982]], "species": ["Sm", "Sm", "Sm", "Sm", "Sm", "Sm", "Sm", "Sm", "Se", "Se", "Se", "Se", "Cd", "Cd", "Cd", "Sm", "Sm", "Sm", "Sm", "Se", "Sm", "Se", "Sm", "Se", "Sm", "Cd", "Se", "Cd", "Cd", "Sm", "Se", "Cd", "Se", "Cd", "Se", "Cd", "Se", "Cd", "Se", "Cd", "Se", "Cd", "Se", "Cd", "Se", "Cd", "Se", "Cd", "Se", "Cd", "Se", "Cd", "Se", "Cd", "Se", "Cd", "Se", "Cd", "Se", "Cd", "Se", "Cd", "Se", "Cd", "Se", "Cd", "Se", "Cd", "Se", "Cd", "Se", "Cd", "Se", "Cd", "Se", "Cd", "Se", "Cd", "Se", "Cd", "Se", "Cd", "Se", "Cd", "Cd", "Se", "Cd", "Se", "Se", "Cd", "Sm", "Cd", "Se", "Se", "Se", "Cd", "Sm", "Sm", "Sm", "Sm", "Sm", "Sm", "Cd", "Se", "Se", "Se", "Se", "Se", "Sm", "Sm", "Sm", "Sm", "Sm", "Sm", "Sm", "Sm", "Sm", "Sm", "Sm", "Sm", "Sm", "Sm", "Sm", "Sm", "Sm", "Sm", "Sm", "Sm", "Sm", "Sm", "Sm", "Sm", "Sm", "Sm", "Sm", "Sm", "Sm", "Sm", "Sm", "Sm", "Sm", "Sm", "Sm", "Sm", "Sm", "Sm", "Sm", "Sm"], "cartesian_positions_angstrom": [[-7.17, 1.507, -16.786], [-10.384, 3.254, -16.562], [-10.4, 6.886, -16.599], [-0.454, 5.235, -16.263], [-7.311, 5.041, -16.422], [-3.964, 3.36, -16.213], [-0.589, 1.669, -16.073], [-3.82, 6.905, -16.107], [-6.275, 6.922, -14.602], [-6.389, 3.131, -14.49], [-2.559, 4.994, -14.36], [-2.88, 1.745, -14.048], [-11.893, 3.493, -13.966], [-9.582, 5.227, -14.093], [-11.626, 0.503, -13.784], [-8.696, 1.385, -13.554], [-1.41, 6.93, -12.743], [-5.249, 1.364, -12.475], [-6.596, 5.104, -12.533], [-12.95, 4.843, -11.548], [-2.536, 3.646, -11.475], [-4.026, 6.093, -11.328], [-10.156, 5.975, -11.137], [-7.568, 0.202, -11.008], [-11.69, 2.372, -10.928], [-8.572, 3.143, -10.981], [-1.174, 1.316, -10.338], [-5.703, 3.317, -10.231], [-3.854, 1.238, -9.587], [-0.158, 6.153, -8.948], [-10.997, 4.217, -8.587], [-10.494, 0.72, -8.576], [-2.212, 4.377, -8.398], [-6.492, 0.119, -8.07], [-6.514, 4.571, -8.016], [-8.806, 3.732, -6.94], [-8.575, 1.07, -6.83], [-4.338, 3.569, -6.842], [-4.195, 0.916, -6.97], [-13.268, 3.39, -6.842], [-12.829, 0.815, -6.854], [-4.346, 7.088, -4.391], [-4.346, 4.424, -4.391], [-13.038, 7.088, -4.391], [-13.038, 4.424, -4.391], [-8.692, 7.088, -4.391], [-8.692, 4.424, -4.391], [-6.519, 3.544, -3.136], [-6.519, 0.879, -3.136], [-2.173, 3.544, -3.136], [-2.173, 0.879, -3.136], [-10.865, 3.544, -3.136], [-10.865, 0.879, -3.136], [-2.173, 7.088, -0.627], [-2.173, 4.424, -0.627], [-10.865, 7.088, -0.627], [-10.865, 4.424, -0.627], [-6.519, 7.088, -0.627], [-6.519, 4.424, -0.627], [-4.346, 3.544, 0.627], [-4.346, 0.879, 0.627], [-13.038, 3.544, 0.627], [-13.038, 0.879, 0.627], [-8.692, 3.544, 0.627], [-8.692, 0.879, 0.627], [-13.038, 7.088, 3.136], [-13.038, 4.424, 3.136], [-8.692, 7.088, 3.136], [-8.692, 4.424, 3.136], [-4.346, 7.088, 3.136], [-4.346, 4.424, 3.136], [-2.173, 3.544, 4.391], [-2.173, 0.879, 4.391], [-10.865, 3.544, 4.391], [-10.865, 0.879, 4.391], [-6.519, 3.544, 4.391], [-6.519, 0.879, 4.391], [-10.816, 7.086, 6.853], [-10.829, 4.425, 6.914], [-6.559, 7.17, 6.857], [-6.536, 4.44, 6.962], [-2.265, 6.93, 6.753], [-2.146, 4.31, 6.991], [-4.409, 3.435, 8.086], [-8.703, 3.434, 8.094], [-0.093, 0.806, 8.06], [-12.901, 3.533, 8.167], [-4.282, 0.755, 8.252], [-8.742, 0.759, 8.395], [-7.044, 6.25, 9.929], [-2.102, 1.54, 10.053], [-12.26, 6.892, 10.51], [-9.03, 3.84, 10.72], [-4.0, 3.546, 10.855], [-0.022, 3.498, 10.894], [-4.745, -0.092, 11.366], [-9.223, 1.186, 11.693], [-2.062, 5.25, 12.164], [-6.636, 4.262, 12.248], [-10.958, 4.943, 12.531], [-12.867, 1.258, 12.998], [-3.582, 1.94, 13.335], [-6.648, 1.407, 13.498], [-8.428, 6.132, 13.612], [-10.494, 2.569, 13.952], [-4.605, 4.582, 14.134], [-1.233, 3.329, 14.282], [-1.843, 6.878, 14.394], [-9.178, 0.875, 15.851], [-9.075, 4.42, 15.87], [-5.893, 6.437, 15.923], [-12.492, 6.373, 16.1], [-5.805, 2.802, 16.15], [-2.695, 4.747, 16.237], [-12.262, 2.895, 16.275], [-2.514, 1.309, 16.599], [-0.551, 4.616, 19.022], [-0.394, 1.05, 19.07], [-10.187, 2.784, 18.938], [-7.021, 4.652, 18.868], [-10.27, 6.294, 18.817], [-7.054, 1.057, 18.934], [-3.83, 2.948, 19.152], [-3.832, 6.456, 19.056], [-12.366, 6.377, 21.861], [-12.373, 2.849, 21.859], [-9.121, 4.598, 21.815], [-5.898, 6.381, 21.878], [-9.144, 1.034, 21.821], [-5.926, 2.841, 21.891], [-2.642, 4.658, 21.943], [-2.626, 1.097, 21.891], [-0.492, 4.614, 24.756], [-0.492, 1.066, 24.746], [-10.226, 2.832, 24.734], [-6.991, 4.615, 24.837], [-10.212, 6.373, 24.752], [-7.002, 1.083, 24.834], [-3.782, 2.864, 24.841], [-3.79, 6.416, 24.863], [-1.672, 6.379, 27.68], [-1.63, 2.83, 27.629], [-11.42, 4.584, 27.559], [-8.044, 6.405, 27.738], [-11.406, 1.068, 27.57], [-8.157, 2.869, 27.854], [-4.848, 4.648, 27.909], [-4.863, 1.117, 27.879]]}, "structure_relaxed_in_r2scan": {"lattice_angstrom": [[0.0, 7.089, 0.0], [-13.038, 0.0, 0.0], [-3.093, -2.303, 47.366]], "species": ["Sm", "Sm", "Sm", "Sm", "Sm", "Sm", "Sm", "Sm", "Se", "Se", "Se", "Se", "Cd", "Cd", "Cd", "Sm", "Sm", "Sm", "Sm", "Se", "Sm", "Se", "Sm", "Se", "Sm", "Cd", "Se", "Cd", "Cd", "Sm", "Se", "Cd", "Se", "Cd", "Se", "Cd", "Se", "Cd", "Se", "Cd", "Se", "Cd", "Se", "Cd", "Se", "Cd", "Se", "Cd", "Se", "Cd", "Se", "Cd", "Se", "Cd", "Se", "Cd", "Se", "Cd", "Se", "Cd", "Se", "Cd", "Se", "Cd", "Se", "Cd", "Se", "Cd", "Se", "Cd", "Se", "Cd", "Se", "Cd", "Se", "Cd", "Se", "Cd", "Se", "Cd", "Se", "Cd", "Se", "Cd", "Cd", "Se", "Cd", "Se", "Se", "Cd", "Sm", "Cd", "Se", "Se", "Se", "Cd", "Sm", "Sm", "Sm", "Sm", "Sm", "Sm", "Cd", "Se", "Se", "Se", "Se", "Se", "Sm", "Sm", "Sm", "Sm", "Sm", "Sm", "Sm", "Sm", "Sm", "Sm", "Sm", "Sm", "Sm", "Sm", "Sm", "Sm", "Sm", "Sm", "Sm", "Sm", "Sm", "Sm", "Sm", "Sm", "Sm", "Sm", "Sm", "Sm", "Sm", "Sm", "Sm", "Sm", "Sm", "Sm", "Sm", "Sm", "Sm", "Sm", "Sm", "Sm"], "cartesian_positions_angstrom": [[-7.27, 1.526, -16.966], [-10.412, 3.225, -16.821], [-10.456, 6.885, -16.79], [-0.454, 5.195, -16.473], [-7.43, 5.07, -16.644], [-4.064, 3.394, -16.39], [-0.593, 1.679, -16.25], [-3.914, 6.939, -16.271], [-6.377, 6.913, -14.689], [-6.461, 3.174, -14.628], [-2.556, 5.049, -14.488], [-2.913, 1.789, -14.213], [-11.94, 3.362, -14.091], [-9.699, 5.17, -14.201], [-11.65, 0.432, -13.842], [-8.755, 1.507, -13.66], [-1.511, 6.998, -12.745], [-5.267, 1.383, -12.519], [-6.418, 5.068, -12.55], [-12.925, 4.906, -11.584], [-2.503, 3.616, -11.67], [-3.965, 6.076, -11.324], [-10.173, 5.979, -11.179], [-7.56, 0.099, -11.003], [-11.663, 2.425, -11.012], [-8.457, 2.999, -10.921], [-1.146, 1.36, -10.284], [-5.651, 3.287, -10.141], [-3.811, 1.24, -9.595], [-0.204, 6.146, -8.907], [-10.976, 4.233, -8.537], [-10.437, 0.804, -8.605], [-2.252, 4.346, -8.327], [-6.432, 0.228, -8.275], [-6.495, 4.638, -7.986], [-8.76, 3.705, -6.961], [-8.501, 1.05, -6.834], [-4.374, 3.513, -6.844], [-4.176, 0.88, -6.918], [-13.266, 3.381, -6.876], [-12.71, 0.853, -6.797], [-4.346, 7.088, -4.391], [-4.346, 4.424, -4.391], [-13.038, 7.088, -4.391], [-13.038, 4.424, -4.391], [-8.692, 7.088, -4.391], [-8.692, 4.424, -4.391], [-6.519, 3.544, -3.136], [-6.519, 0.879, -3.136], [-2.173, 3.544, -3.136], [-2.173, 0.879, -3.136], [-10.865, 3.544, -3.136], [-10.865, 0.879, -3.136], [-2.173, 7.088, -0.627], [-2.173, 4.424, -0.627], [-10.865, 7.088, -0.627], [-10.865, 4.424, -0.627], [-6.519, 7.088, -0.627], [-6.519, 4.424, -0.627], [-4.346, 3.544, 0.627], [-4.346, 0.879, 0.627], [-13.038, 3.544, 0.627], [-13.038, 0.879, 0.627], [-8.692, 3.544, 0.627], [-8.692, 0.879, 0.627], [-13.038, 7.088, 3.136], [-13.038, 4.424, 3.136], [-8.692, 7.088, 3.136], [-8.692, 4.424, 3.136], [-4.346, 7.088, 3.136], [-4.346, 4.424, 3.136], [-2.173, 3.544, 4.391], [-2.173, 0.879, 4.391], [-10.865, 3.544, 4.391], [-10.865, 0.879, 4.391], [-6.519, 3.544, 4.391], [-6.519, 0.879, 4.391], [-10.832, 7.091, 6.889], [-10.817, 4.427, 6.87], [-6.574, 7.155, 6.865], [-6.558, 4.426, 6.928], [-2.285, 6.928, 6.774], [-2.157, 4.3, 6.948], [-4.419, 3.447, 8.09], [-8.715, 3.445, 8.144], [-0.098, 0.8, 7.982], [-12.899, 3.505, 8.111], [-4.327, 0.757, 8.194], [-8.753, 0.78, 8.365], [-6.874, 6.212, 9.787], [-2.147, 1.655, 10.078], [-12.294, 6.921, 10.485], [-9.095, 3.969, 10.704], [-4.09, 3.688, 10.786], [-0.08, 3.647, 10.768], [-4.951, 0.204, 11.53], [-9.104, 1.206, 11.514], [-2.163, 5.478, 12.13], [-6.642, 4.355, 12.276], [-11.163, 4.926, 12.667], [-12.879, 1.4, 12.941], [-3.431, 2.117, 13.414], [-6.656, 1.482, 13.581], [-8.481, 6.202, 13.596], [-10.406, 2.508, 13.9], [-4.537, 4.692, 14.175], [-0.826, 3.839, 14.146], [-1.828, 7.072, 14.502], [-9.255, 0.801, 15.92], [-9.054, 4.334, 15.863], [-5.9, 6.474, 15.997], [-12.45, 6.278, 16.14], [-5.79, 2.865, 16.245], [-2.614, 4.695, 16.344], [-12.268, 2.873, 16.322], [-2.72, 1.262, 16.855], [-0.503, 4.523, 19.142], [-0.356, 0.932, 19.199], [-10.155, 2.732, 19.068], [-7.015, 4.671, 19.002], [-10.244, 6.211, 18.956], [-6.999, 1.059, 19.097], [-3.851, 2.934, 19.405], [-3.868, 6.348, 19.241], [-12.31, 6.322, 22.025], [-12.337, 2.815, 21.998], [-9.073, 4.56, 21.982], [-5.875, 6.352, 22.108], [-9.143, 0.992, 21.988], [-5.915, 2.813, 22.1], [-2.602, 4.63, 22.141], [-2.594, 1.051, 22.063], [-0.481, 4.585, 24.884], [-0.449, 1.029, 24.88], [-10.211, 2.809, 24.851], [-6.963, 4.6, 25.002], [-10.182, 6.339, 24.848], [-7.023, 1.081, 25.012], [-3.774, 2.846, 25.009], [-3.774, 6.419, 25.013], [-1.691, 6.339, 27.789], [-1.608, 2.793, 27.749], [-11.424, 4.565, 27.669], [-8.068, 6.364, 27.89], [-11.36, 1.042, 27.674], [-8.138, 2.868, 27.979], [-4.861, 4.617, 28.041], [-4.881, 1.083, 27.999]]}}], "notes_on_the_results": {"notes": ["in cell 1 the two interfaces together are rich in the semiconductor's anions, as the search could choose among a face's endings and add atoms; a real contact with fewer to draw on could have another barrier", "at electron barriers under 0.16 eV the Fermi level is inside r²SCAN's own conduction band, whose electrons may hold the barrier up", "in its cell the two crystals have mixed, so the interface isn't abrupt: the barrier there is that of the mixed layer found, and not of the contact's own crystal and face, and the interface energy includes the heat of that reaction, as far as this thin cell and short search let it go", "the search could add or remove atoms at the chemical potentials given, as if from a reservoir, and the interface energy includes what that gained; had the two crystals been their only source, with pure elements left over, the same cells would give −2.65 J/m², or less if those elements reacted in turn", "the calculated gap is 0.2 to 0.4 eV narrower than the measured one"]}, "run_times": ["structure search with the learned potential PET-MAD (148 atoms): 971 s on 16 vCPUs (AMD EPYC).", "r²SCAN relaxation in our DFT code (148 atoms): 637 s on 16 vCPUs (AMD EPYC).", "r²SCAN single point in our DFT code (148 atoms): 299 s on 60 vCPUs (AMD EPYC)."]}